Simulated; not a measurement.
{"formula": "TlMgPS4", "space_group": "P2_1/m", "property": "effective masses", "method": {"name": "r²SCAN without spin–orbit coupling or phonons, as the bare bands' conductivity masses, averaged over each edge's carriers at 300 K", "program": "The DFT code and BoltzTraP2 26.3.1", "known_error": "In our tests against HSE06 with spin–orbit coupling, r²SCAN's mean masses were 8% off for the electrons of 12 semiconductors and 13% off for the holes of nine, which were mostly too light."}, "notes": ["A carrier's mass is the harmonic mean over directions.", "The distance to the next band is the least at one k-point, among the states within 0.1 eV of the edge.", "Spin–orbit coupling on its heavy atoms can change the masses markedly.", "Coordinates of k are in the reciprocal axes of the conventional cell.", "The remaining notes are on the crystal's structure and ground state.", "The gap in r²SCAN is typically 20 to 30% too narrow, by our tests.", "With spin–orbit coupling a gap in r²SCAN is usually too narrow, so it needn't be nearer the real one than the gap without."], "structure": {"cell": {"a": 6.113, "b": 6.616, "c": 8.502, "beta": 107.91}, "sites": [["Tl", "2e", 0.2362, 0.25, 0.065], ["Mg", "2e", 0.2336, 0.25, 0.5525], ["P", "2e", 0.7823, 0.25, 0.6663], ["S", "2e", 0.5653, 0.25, 0.4318], ["S", "2e", 0.594, 0.25, 0.8257], ["S", "4f", 0.0037, 0.0071, 0.7029]], "relaxed_in": "r²SCAN", "starting_structure": "a calculated one from the Alexandria database"}, "values": {"electron_mass_mₑ": 0.53, "electron_masses_by_direction_mₑ": {"along [10−1]": 0.36, "along b": 0.59, "at 19° from [101]": 0.85}, "electron_density_of_states_mass_mₑ": 0.57, "effective_density_of_conduction_states_at_300_K_per_cm3": 1.1e+19, "conduction_bottom_at": "zone-boundary point k = (0, 0, 0.5)", "distance_to_the_next_conduction_band_eV": 0.67, "hole_mass_mₑ": 1.7, "hole_masses_by_direction_mₑ": {"along b": 0.64, "at 2° from [101]": 7.5, "at 21° from a": 9.7}, "hole_density_of_states_mass_mₑ": 3.0, "effective_density_of_valence_states_at_300_K_per_cm3": 1.3e+20, "valence_top_at": "Γ", "distance_to_the_next_valence_band_eV": 0.06}, "ground_state": {"method": "r²SCAN", "program": "dft", "energy_above_hull_meV_per_atom": 32, "magnetic_order": "none"}, "run_times": {"this_property": ["r²SCAN single point with band energies, 6 runs (14 atoms, 30 k-points): from 7 s (bands at 46 k-points) to 35 s (bands at 320 k-points) on 16 vCPUs (Intel Xeon), summing to 98 s.", "BoltzTraP2, band interpolation and Boltzmann transport (14 atoms, 5 bands, 604 irreducible k-points): 21 s on 4 vCPUs (AMD EPYC).", "Together these used 28 vCPU-minutes."]}}